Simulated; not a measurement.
{"material": "amorphous In₄₃Sn₃₂Al₂₅ oxide", "nominal_atomic_percent": {"Al": 9.4, "In": 16.17, "O": 62.41, "Sn": 12.03}, "how_its_cells_were_made": "The learned potential PET-MAD-S 1.6 cooled 6 melts of about 102 atoms (starting temperature 3700 K) at 80 to 82 K/ps, with its pressure corrected to DFT's, to 45% of their starting temperature, and then to 300 K in a few ps. VASP, in r²SCAN+rVV10 without spin, then relaxed each glass's atoms and volume at 0 K. Springs kept the hot anions from pairing. So fast a quench leaves more disorder than a real glass has, and the composition may really crystallise or unmix.", "cell": "Number 1 of 6. One cell's values scatter about the glass's.", "atoms_in_the_cell": {"Al": 10, "In": 16, "O": 63, "Sn": 12}, "structure": {"method": "A learned potential's quench, last relaxed in r²SCAN+rVV10 by our DFT code.", "cubic_cell_side_angstrom": 10.703, "positions_angstrom": {"Al": [[7.28, 8.09, 5.41], [0.71, 3.82, 10.17], [3.0, 6.89, 9.73], [3.45, 0.73, 5.56], [0.77, 0.76, 4.64], [6.59, 2.58, 8.37], [8.53, 4.86, 9.46], [9.05, 2.41, 10.52], [9.48, 9.64, 4.12], [4.14, 4.09, 3.02]], "In": [[3.64, 0.71, 8.91], [1.11, 7.6, 2.23], [8.11, 8.09, 1.17], [6.37, 10.24, 3.2], [1.92, 3.34, 5.23], [6.11, 6.13, 3.53], [6.94, 10.28, 9.77], [9.1, 3.48, 5.5], [1.41, 9.06, 6.88], [9.9, 6.52, 4.64], [0.5, 5.76, 7.58], [6.1, 5.68, 7.35], [4.59, 8.56, 7.71], [5.25, 2.26, 0.61], [5.85, 2.98, 5.64], [0.95, 9.29, 9.99]], "O": [[1.49, 1.56, 6.21], [6.44, 1.28, 2.12], [2.48, 4.76, 6.78], [2.71, 7.34, 3.63], [6.7, 1.51, 6.98], [4.47, 4.08, 10.33], [9.54, 1.99, 7.02], [3.37, 9.68, 2.3], [7.39, 4.28, 6.42], [1.42, 0.02, 8.46], [7.84, 6.83, 4.31], [2.19, 7.97, 0.44], [9.72, 4.34, 0.05], [9.29, 6.09, 8.45], [8.97, 7.87, 6.18], [4.52, 7.13, 10.7], [8.56, 0.63, 10.62], [10.69, 2.07, 9.94], [2.61, 8.29, 8.65], [10.17, 10.46, 5.64], [2.55, 2.52, 8.83], [4.66, 5.51, 2.14], [3.89, 2.44, 5.57], [2.12, 10.09, 5.14], [0.11, 2.76, 4.19], [2.19, 1.38, 3.69], [0.18, 5.77, 2.72], [8.71, 4.28, 3.4], [1.27, 3.25, 1.19], [7.11, 6.4, 1.59], [6.9, 5.57, 9.42], [3.64, 8.07, 5.98], [8.04, 3.13, 9.21], [6.81, 3.69, 0.99], [6.51, 7.79, 7.05], [10.69, 8.39, 8.38], [4.91, 9.6, 9.48], [8.1, 10.05, 7.94], [2.8, 4.68, 3.99], [5.28, 3.64, 7.77], [1.96, 5.37, 9.67], [10.48, 8.26, 3.72], [5.73, 8.27, 4.05], [4.18, 6.21, 8.33], [10.46, 0.2, 3.28], [1.01, 0.18, 0.83], [5.82, 3.78, 3.69], [7.73, 9.81, 4.95], [7.82, 1.93, 4.63], [4.72, 0.01, 4.5], [10.53, 4.91, 5.75], [9.26, 2.25, 1.67], [0.35, 3.88, 8.38], [3.96, 10.6, 7.09], [6.17, 9.4, 1.17], [3.83, 2.69, 2.06], [3.65, 0.63, 0.32], [10.18, 8.75, 0.83], [1.22, 7.08, 6.11], [5.01, 5.7, 5.43], [7.76, 8.32, 9.85], [5.82, 1.44, 9.49], [8.4, 9.69, 2.54]], "Sn": [[3.03, 6.23, 5.38], [4.26, 9.04, 0.66], [8.33, 0.53, 6.34], [7.45, 2.86, 2.76], [2.34, 1.38, 1.73], [3.49, 4.27, 8.55], [8.73, 8.07, 8.13], [10.48, 3.84, 2.46], [3.72, 8.99, 4.16], [9.78, 0.09, 1.43], [0.6, 1.87, 8.03], [5.75, 5.48, 0.4]]}}, "density": {"method": "The volume that VASP's r²SCAN+rVV10 gave after the learned potential's quench.", "known_error": "It was 4% from the measured density (root mean square) in 45 oxide glasses and dense films.", "g_per_cm3": 6.15}, "thermal_conductivity": {"method": "Calculated by the harmonic theory of Allen and Feldman, in r²SCAN+rVV10 without spin, by our plane-wave PAW DFT code. That relaxed the cell's atoms again at its volume, to 0.003 eV/Å, and found its force constants by perturbation theory, at 500 eV and Γ. They were interpolated to 4×4×4 wavevectors, with the long-ranged forces of the Born charges. A mode's diffusivity sums its couplings to the others by the heat flux, and we gave that sum's delta function a Gaussian's standard deviation of 1.2 meV, which is four spacings of the lower half of the modes. The modes have Bose–Einstein statistics, and the structure is frozen at every temperature. Anharmonicity, the long free paths of sound waves, any electrons' heat and a film's interfaces are left out.", "known_error": "It usually reads low, and it failed its check on films. For about 55 bulk oxide glasses at room temperature, it gave a median 0.8 of the measured value, and 0.65 to 1.1 for eight in ten. About a quarter of those were measured as diffusivities, which we multiplied by our own heat capacities. For 19 oxide and nitride films the median was 0.8 too, but that range was 0.5 to 1.6, and it predicted the changes between one laboratory's films no better than assuming none. In–Zn and In–Ga–Zn oxides read 0.45 to 0.75, and no oxide of Hf or Zr could be checked. Other temperatures are nearly unchecked, and the cold values can be much lower still, as Si₃N₄'s was at 100 K.", "at_300_k_w_per_m_k": 0.853, "along_x_y_and_z_at_300_k_w_per_m_k": [0.835, 0.867, 0.858], "by_temperature_w_per_m_k": {"100 K": 0.432, "150 K": 0.592, "200 K": 0.709, "250 K": 0.793, "300 K": 0.853, "400 K": 0.928, "500 K": 0.97, "600 K": 0.994}}, "dielectric_response": {"method": "Perturbation theory in r²SCAN+rVV10 by our DFT code, on a shifted 2×2×2 mesh, with the ions' part from the harmonic modes at Γ. One soft mode can dominate that part in a cell.", "known_error": "These weren't themselves checked against measurements. In 356 oxide cells both constants were a median 2% above those of a method in VASP, whose static constant erred by about 25% against measured oxides. That one was 1.6 to 1.8 times too high for five of nine films with much La or Zr, and only 0.4 to 0.6 of the four highest measured constants, those of Nb₂O₅, SrTa₂O₆, LaLuO₃ and a bismuth borate.", "electronic_dielectric_constant": 4.02, "static_dielectric_constant": 16.5, "mean_born_charges_e": {"Al": 2.94, "In": 3.32, "O": -2.08, "Sn": 4.07}}, "run_times": ["r²SCAN+rVV10 relaxation, perturbation theory with a field and Allen–Feldman sums in our DFT code (101 atoms): 531 s on 16 vCPUs (AMD EPYC)."]}